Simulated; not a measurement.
{"series": "Al(N(CH3)2)2* + TiCl4* → Al(N(CH3)2)2Cl* + TiCl3*, on the clean faces of conductors", "what_changes": "the face", "about": "These values are gathered from the members' own records, and the series may have further members that aren't given here. A pair of members is compared in the methods that have both. The methods disagree on it if two put it in opposite orders, each by more than any stated margin, and it's otherwise too close to tell if one is within that margin. Signs are counted likewise. A percentage is null where the mean size is within the margin. Agreement between methods doesn't show that they're right.", "quantities": [{"quantity": "the reaction's energy, in eV", "methods_and_checks": ["Plane-wave PAW DFT. rev-vdW-DF2 made the structures and vibrations, from starts that learned potentials proposed, and r²SCAN+rVV10, optB88-vdW and RPBE are single points on those structures. optB88-vdW is close kin to rev-vdW-DF2, so their agreement shows little, and RPBE has no dispersion, so it binds large fragments too weakly. A star marks what is adsorbed. Each fragment is alone in its cell on a clean face, where a film that grows is crowded and rough. Energies are electronic, with no zero-point energy unless they say so. Against 9 binding energies of H, O and small molecules on Ru, Rh and Ir, derived from measurements, the mean absolute error was 0.33 eV (29% of the mean size) in rev-vdW-DF2, 0.49 (43%) in r²SCAN+rVV10, 0.33 (29%) in optB88-vdW and 0.29 (25%) in RPBE. In rev-vdW-DF2, all of them were too strong. RPBE's error is mostly that of NH₃ and two alkanes, which it binds too weakly or not at all. In rev-vdW-DF2, 7 differences between them of over 0.2 eV (0.61 on average) were 25% off, and 100% had the right sign. So rev-vdW-DF2 missed our pass mark (0.2 eV and 25%, with differences under 50% off and 85% right in sign). Trends between faces are barely tested. No measured case had a halogen, a precursor or a large ligand, or was on Mo or a compound. In all 26 whole reactions that were checked against tabulated enthalpies (of metal halides, carbonyls and RuO₄), all four methods put the way from the gaseous precursor to the film too far uphill, by a mean 1.6 to 1.9 eV a molecule (47% to 57% of the mean size). Their spread doesn't show this error, and how it's shared among the steps is unknown."], "members": [{"member": "Al₃Ti(110)", "note": "TiCl3* has a moment in r²SCAN+rVV10 that differs from rev-vdW-DF2's by over 2 μB, so that energy may include the slab's own magnetism.", "rev-vdW-DF2": 0.08, "r²SCAN+rVV10": -0.06, "optB88-vdW": 0.04, "RPBE": 0.08}, {"member": "γ-TiAl(110)", "note": "TiCl3* has a moment, but r²SCAN+rVV10 would make the whole slab a magnet. So that method ran without spin, and its energy includes rev-vdW-DF2's change with spin, of -0.01 eV. TiCl3* has a moment in RPBE that differs from rev-vdW-DF2's by over 2 μB, so that energy may include the slab's own magnetism.", "rev-vdW-DF2": 0.15, "r²SCAN+rVV10": 0.16, "optB88-vdW": 0.11, "RPBE": 0.12}], "agreement": {"margin": 0.05, "all methods but RPBE": {"on_each_member's_sign": {"agree": 1, "disagree": 1}, "on_each_pair's_order": {"agree": 1, "disagree": 0}}, "all methods": {"on_each_member's_sign": {"agree": 1, "disagree": 1}, "on_each_pair's_order": {"agree": 0, "disagree": 0, "too_close_to_tell": 1}}, "r²SCAN+rVV10 against rev-vdW-DF2": {"on_each_member's_sign": {"agree": 1, "disagree": 1}, "on_each_pair's_order": {"agree": 1, "disagree": 0}, "mean_difference": -0.065, "mean_absolute_difference_as_percent_of_the_mean_size": 65.2, "mean_absolute_difference_in_changes_between_members_as_percent_of_their_mean_size": 214.3}, "optB88-vdW against rev-vdW-DF2": {"on_each_member's_sign": {"agree": 1, "disagree": 0, "too_close_to_tell": 1}, "on_each_pair's_order": {"agree": 1, "disagree": 0}, "mean_difference": -0.04, "mean_absolute_difference_as_percent_of_the_mean_size": 34.8, "mean_absolute_difference_in_changes_between_members_as_percent_of_their_mean_size": 0.0}, "RPBE against rev-vdW-DF2": {"on_each_member's_sign": {"agree": 2, "disagree": 0}, "on_each_pair's_order": {"agree": 0, "disagree": 0, "too_close_to_tell": 1}, "mean_difference": -0.015, "mean_absolute_difference_as_percent_of_the_mean_size": 13.0, "mean_absolute_difference_in_changes_between_members_as_percent_of_their_mean_size": 42.9}}}, {"quantity": "the barrier, as the rise from the reactants to the highest of them, the top and the products, in eV", "methods_and_checks": ["Plane-wave PAW DFT. rev-vdW-DF2 made the structures and vibrations, from starts that learned potentials proposed, and r²SCAN+rVV10, optB88-vdW and RPBE are single points on those structures. optB88-vdW is close kin to rev-vdW-DF2, so their agreement shows little, and RPBE has no dispersion, so it binds large fragments too weakly. A star marks what is adsorbed. Each fragment is alone in its cell on a clean face, where a film that grows is crowded and rough. Energies are electronic, with no zero-point energy unless they say so. Against 15 barriers of small molecules on Ru, Rh, Ir and NiAl, derived from measurements (three are those of functionals that match molecular beams, one of them RPBE), the mean absolute error was 0.41 eV (46% of the mean size) in rev-vdW-DF2, 0.50 (55%) in r²SCAN+rVV10, 0.35 (39%) in optB88-vdW and 0.16 (18%) in RPBE. On average rev-vdW-DF2 put the 7 from the gas 0.56 eV (77%) too low, the 5 splittings on the surface 0.29 eV (31%) too low and the 3 recombinations 0.28 eV (22%) too high. In rev-vdW-DF2, 29 differences between them of over 0.2 eV (0.87 on average) were 58% off, and 86% had the right sign. So rev-vdW-DF2 missed our pass mark (0.2 eV and 25%, with differences under 50% off and 85% right in sign). RPBE met it. Trends between faces are barely tested. No measured case had a halogen, a precursor or a large ligand, or was on Mo or a silicide. In all 26 whole reactions that were checked against tabulated enthalpies (of metal halides, carbonyls and RuO₄), all four methods put the way from the gaseous precursor to the film too far uphill, by a mean 1.6 to 1.9 eV a molecule (47% to 57% of the mean size). Their spread doesn't show this error, and how it's shared among the steps is unknown."], "members": [{"member": "Al₃Ti(110)", "note": "TiCl3* has a moment in r²SCAN+rVV10 that differs from rev-vdW-DF2's by over 2 μB, so that energy may include the slab's own magnetism.", "rev-vdW-DF2": 0.71, "r²SCAN+rVV10": 0.79, "optB88-vdW": 0.68, "RPBE": 0.92}, {"member": "γ-TiAl(110)", "note": "TiCl3* has a moment, but r²SCAN+rVV10 would make the whole slab a magnet. So that method ran without spin, and its energy includes rev-vdW-DF2's change with spin, of -0.01 eV. TiCl3* has a moment in RPBE that differs from rev-vdW-DF2's by over 2 μB, so that energy may include the slab's own magnetism. The top has a moment, but r²SCAN+rVV10 would make the whole slab a magnet. So that method ran without spin, and its energy includes rev-vdW-DF2's change with spin, of -0.00 eV. The top has a moment in RPBE that differs from rev-vdW-DF2's by over 2 μB, so that energy may include the slab's own magnetism. The top had the program's warning on its electronic state: unconfirmed state. The minimum just before the top, with the reactants side by side, lies 0.23 eV below them apart, so the barrier from there is that much higher.", "rev-vdW-DF2": 0.44, "r²SCAN+rVV10": 0.52, "optB88-vdW": 0.41, "RPBE": 0.56}], "agreement": {"margin": 0.05, "all methods but RPBE": {"on_each_member's_sign": {"agree": 2, "disagree": 0}, "on_each_pair's_order": {"agree": 1, "disagree": 0}}, "all methods": {"on_each_member's_sign": {"agree": 2, "disagree": 0}, "on_each_pair's_order": {"agree": 1, "disagree": 0}}, "r²SCAN+rVV10 against rev-vdW-DF2": {"on_each_member's_sign": {"agree": 2, "disagree": 0}, "on_each_pair's_order": {"agree": 1, "disagree": 0}, "mean_difference": 0.08, "mean_absolute_difference_as_percent_of_the_mean_size": 13.9, "mean_absolute_difference_in_changes_between_members_as_percent_of_their_mean_size": 0.0}, "optB88-vdW against rev-vdW-DF2": {"on_each_member's_sign": {"agree": 2, "disagree": 0}, "on_each_pair's_order": {"agree": 1, "disagree": 0}, "mean_difference": -0.03, "mean_absolute_difference_as_percent_of_the_mean_size": 5.2, "mean_absolute_difference_in_changes_between_members_as_percent_of_their_mean_size": 0.0}, "RPBE against rev-vdW-DF2": {"on_each_member's_sign": {"agree": 2, "disagree": 0}, "on_each_pair's_order": {"agree": 1, "disagree": 0}, "mean_difference": 0.165, "mean_absolute_difference_as_percent_of_the_mean_size": 28.7, "mean_absolute_difference_in_changes_between_members_as_percent_of_their_mean_size": 33.3}}}]}